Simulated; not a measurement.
{"material": "amorphous La₄₄Hf₂₈Sr₂₈ oxide", "nominal_atomic_percent": {"Hf": 11.2, "La": 17.6, "O": 60.0, "Sr": 11.2}, "how_its_cells_were_made": "The learned potential PET-MAD-S 1.6 cooled 6 melts of about 102 atoms (starting temperature 4400 to 4500 K) at 97 to 99 K/ps, with its pressure corrected to DFT's, to 45% of their starting temperature, and then to 300 K in a few ps. VASP, in r²SCAN+rVV10 without spin, then relaxed each glass's atoms and volume at 0 K. Springs kept the hot anions from pairing. So fast a quench leaves more disorder than a real glass has, and the composition may really crystallise or unmix.", "cell": "Number 4 of 6. One cell's values scatter about the glass's.", "atoms_in_the_cell": {"Hf": 11, "La": 18, "O": 60, "Sr": 11}, "structure": {"method": "A learned potential's quench, last relaxed in r²SCAN+rVV10 by our DFT code.", "cubic_cell_side_angstrom": 11.716, "positions_angstrom": {"Hf": [[2.63, 9.37, 3.25], [0.4, 7.07, 2.45], [8.91, 3.79, 0.47], [7.52, 3.11, 6.2], [0.63, 11.43, 8.66], [6.11, 5.93, 6.14], [6.17, 8.34, 9.24], [5.98, 11.65, 4.04], [9.89, 9.14, 8.78], [7.7, 11.27, 0.97], [6.07, 8.51, 2.9]], "La": [[0.28, 9.56, 11.42], [2.1, 4.25, 7.62], [10.88, 5.6, 6.35], [8.37, 8.51, 5.77], [0.94, 1.18, 5.47], [0.84, 3.78, 2.71], [2.24, 0.56, 1.88], [4.16, 2.67, 4.59], [2.47, 2.93, 10.82], [3.28, 6.68, 0.31], [2.96, 6.44, 4.95], [8.83, 2.03, 3.24], [10.67, 10.38, 2.9], [3.88, 0.71, 7.86], [4.2, 10.46, 11.14], [5.64, 2.17, 0.62], [8.77, 5.54, 3.41], [11.6, 5.94, 10.72]], "O": [[2.47, 7.35, 2.61], [7.38, 4.05, 1.86], [9.56, 3.07, 10.48], [6.11, 4.22, 4.95], [8.63, 10.14, 7.52], [0.26, 11.33, 1.2], [9.1, 3.61, 5.19], [1.07, 2.42, 0.89], [6.26, 7.71, 7.32], [2.73, 9.86, 1.23], [3.18, 4.57, 3.6], [10.11, 9.74, 5.02], [4.6, 10.03, 3.4], [6.76, 9.86, 4.7], [6.34, 0.15, 11.25], [0.57, 8.7, 3.57], [2.01, 11.29, 7.11], [10.33, 7.89, 10.3], [9.39, 10.44, 0.68], [2.92, 2.33, 6.45], [4.34, 8.15, 10.19], [10.19, 3.6, 1.95], [10.9, 8.04, 1.33], [0.31, 3.53, 6.28], [0.86, 1.63, 9.43], [6.67, 6.59, 10.02], [8.29, 1.63, 0.85], [1.49, 7.64, 10.91], [7.81, 11.61, 2.94], [5.31, 10.33, 8.67], [7.89, 7.6, 2.94], [3.69, 1.08, 0.04], [5.13, 7.3, 1.68], [4.03, 2.67, 9.05], [6.57, 9.64, 1.29], [2.87, 8.7, 5.21], [1.31, 6.44, 6.67], [1.06, 5.57, 1.13], [8.19, 1.83, 7.55], [0.17, 9.34, 8.27], [7.85, 9.2, 9.88], [9.71, 7.53, 7.54], [5.08, 1.27, 2.74], [2.13, 10.62, 9.93], [1.62, 11.0, 3.88], [11.04, 4.98, 8.59], [4.44, 4.2, 0.23], [4.87, 0.28, 5.68], [8.14, 6.18, 5.51], [2.1, 2.09, 3.63], [7.1, 1.54, 4.93], [10.62, 0.88, 3.97], [11.17, 0.47, 7.16], [11.2, 5.85, 3.75], [4.21, 5.51, 6.86], [10.65, 10.99, 9.82], [6.96, 4.6, 7.56], [2.37, 5.18, 9.81], [5.41, 7.09, 4.56], [9.27, 5.65, 11.7]], "Sr": [[10.8, 1.16, 11.53], [5.06, 4.88, 9.32], [5.33, 5.15, 2.55], [0.63, 9.38, 5.9], [10.51, 2.59, 8.28], [4.85, 9.52, 6.18], [7.48, 11.59, 9.08], [9.16, 0.1, 5.96], [2.27, 8.06, 8.73], [8.66, 5.77, 9.09], [8.51, 7.99, 0.31]]}}, "density": {"method": "The volume that VASP's r²SCAN+rVV10 gave after the learned potential's quench.", "known_error": "It was 4% from the measured density (root mean square) in 45 oxide glasses and dense films.", "g_per_cm3": 6.6}, "thermal_conductivity": {"method": "Calculated by the harmonic theory of Allen and Feldman, in r²SCAN+rVV10 without spin, by our plane-wave PAW DFT code. That relaxed the cell's atoms again at its volume, to 0.003 eV/Å, and found its force constants by perturbation theory, at 500 eV and Γ. They were interpolated to 4×4×4 wavevectors, with the long-ranged forces of the Born charges. A mode's diffusivity sums its couplings to the others by the heat flux, and we gave that sum's delta function a Gaussian's standard deviation of 0.82 meV, which is four spacings of the lower half of the modes. The modes have Bose–Einstein statistics, and the structure is frozen at every temperature. Anharmonicity, the long free paths of sound waves, any electrons' heat and a film's interfaces are left out.", "known_error": "It usually reads low, and it failed its check on films. For about 55 bulk oxide glasses at room temperature, it gave a median 0.8 of the measured value, and 0.65 to 1.1 for eight in ten. About a quarter of those were measured as diffusivities, which we multiplied by our own heat capacities. For 19 oxide and nitride films the median was 0.8 too, but that range was 0.5 to 1.6, and it predicted the changes between one laboratory's films no better than assuming none. In–Zn and In–Ga–Zn oxides read 0.45 to 0.75, and no oxide of Hf or Zr could be checked. Other temperatures are nearly unchecked, and the cold values can be much lower still, as Si₃N₄'s was at 100 K.", "cautions": ["Some of these results are doubtful; see the notes after them."], "at_300_k_w_per_m_k": 0.728, "along_x_y_and_z_at_300_k_w_per_m_k": [0.686, 0.795, 0.702], "by_temperature_w_per_m_k": {"100 K": 0.44, "150 K": 0.564, "200 K": 0.643, "250 K": 0.694, "300 K": 0.728, "400 K": 0.767, "500 K": 0.788, "600 K": 0.799}, "notes_on_the_results": {"cautions": ["In this cell, the Bragg reflections are near or over our limit for a glass, so there may be some crystalline order."]}}, "dielectric_response": {"method": "Perturbation theory in r²SCAN+rVV10 by our DFT code, on a shifted 2×2×2 mesh, with the ions' part from the harmonic modes at Γ. One soft mode can dominate that part in a cell.", "known_error": "These weren't themselves checked against measurements. In 356 oxide cells both constants were a median 2% above those of a method in VASP, whose static constant erred by about 25% against measured oxides. That one was 1.6 to 1.8 times too high for five of nine films with much La or Zr, and only 0.4 to 0.6 of the four highest measured constants, those of Nb₂O₅, SrTa₂O₆, LaLuO₃ and a bismuth borate.", "electronic_dielectric_constant": 4.0, "static_dielectric_constant": 21.9, "mean_born_charges_e": {"Hf": 4.55, "La": 4.03, "O": -2.51, "Sr": 2.52}}, "run_times": ["r²SCAN+rVV10 relaxation, perturbation theory with a field and Allen–Feldman sums in our DFT code (100 atoms): 930 s on 16 vCPUs (AMD EPYC)."]}